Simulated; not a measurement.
{"formula": "La3IrS2", "space_group": "I4/mmm", "property": "relaxed structure and formation energy", "method": {"name": "r²SCAN+rVV10", "program": "our DFT code", "known_error": "On compounds with a large volume per atom in our tests, it missed measured formation enthalpies by 0.06 eV per atom and volumes by 1.7% on average. Its competing phases and elements may have used any of our builds. Put on one zero, their energies agreed within 0.13 meV per atom in nine of ten, but about one magnetic run in fifty ended in another state."}, "notes": ["A learned potential took the relaxation's first steps, and DFT finished it. No distortion of lower symmetry was looked for, except any that an order of spins or orbitals brings, so the crystal may be unstable against one.", "The values with spin–orbit coupling rest on a further run, with no atom moved. All the others leave it out. In our tests on six compounds, our DFT code and VASP differed by 0.01 eV per atom on average in the coupling's effect on the formation energy.", "The hull is built from a list of measured and predicted phases of these elements, in the same method. Most of those were relaxed by a learned potential and then loosely by DFT, which in a few left the potential's cell as it was.", "In our tests the cohesive energies of 22 transition metals missed by 0.4 eV per atom on average, and a compound carries its elements' errors in proportion.", "The states at the Fermi level are averaged over about 0.1 eV.", "A label such as La1 counts that element's sites, in the structure's order.", "The formation energy is relative to double hcp La, fcc Ir and orthorhombic S₈."], "caution": "Some of these results are doubtful; see the notes after them.", "structure": {"cell": {"a": 4.216, "c": 17.501}, "sites": [["La", "2a", 0, 0, 0], ["La", "4e", 0, 0, 0.3412], ["Ir", "2b", 0, 0, 0.5], ["S", "4e", 0, 0, 0.1709]], "relaxed_in": "r²SCAN+rVV10", "before_relaxation": {"source": "a calculated one from the Alexandria database", "space_group": "I4/mmm", "cell": {"a": 4.22, "c": 17.627}, "sites": [["La", "2a", 0, 0, 0], ["La", "4e", 0, 0, 0.3394], ["Ir", "2b", 0, 0, 0.5], ["S", "4e", 0, 0, 0.1703]]}}, "values": {"formation_energy_eV_per_atom": -1.863, "energy_above_hull_meV_per_atom": 30, "cohesive_energy_eV_per_atom": 6.27, "band_gap_eV": 0.0, "states_at_fermi_level_per_eV_per_atom": 0.6, "unenhanced_sommerfeld_coefficient_mJ_per_K2_per_mol_of_atoms": 1.41, "density_g_per_cm3": 7.19, "volume_Å3_per_atom": 25.92, "magnetic_order": "none", "formation_energy_with_spin_orbit_eV_per_atom": -1.847, "band_gap_with_spin_orbit_eV": 0.0, "states_at_fermi_level_with_spin_orbit_per_eV_per_atom": 0.58, "dimensions_of_bonding": 3, "is_polar": false, "nearest_neighbours_Å": {"La–Ir": 2.78, "La–S": 2.98}, "neighbours": {"La1": "4 Ir at 2.98 Å and 2 S at 2.99 Å", "La2": "1 Ir at 2.78 Å and 5 S (1 at 2.98 and 4 at 2.99 Å)", "Ir": "6 La (2 at 2.78 and 4 at 2.98 Å) [octahedron]", "S": "6 La (1 at 2.98 and 5 at 2.99 Å) [SLa₆ octahedron, angles 86 to 94°]"}, "lowest_mixture_of_other_formulas": [{"formula": "LaS", "space_group": "Fm-3m", "share_of_atoms": 0.667, "formation_energy_eV_per_atom": -2.466, "structure_is_from": "the Materials Project"}, {"formula": "LaIr", "space_group": "P6_3/mmc", "share_of_atoms": 0.333, "formation_energy_eV_per_atom": -0.748, "structure_is_from": "Alexandria"}], "energy_above_that_mixture_meV_per_atom": 30}, "notes_on_the_results": {"notes": ["Through its 2 S, La1 shares corners with 10 La (La–S–La 86 to 180°). Through its 5 S, La2 shares edges with 8 La, and corners with 9 La (La–S–La 86 to 180°). That count leaves out Ir.", "Another structure of this formula, one built by analogy with a form of Ce₃GeS₂, in space group Immm, lies 2 meV per atom above the crystal, which counts as a tie, and has nearly the same volume.", "The relaxed crystal is itself among the listed phases, one from Alexandria.", "No lower state came from starting with parallel or opposed spins."]}, "run_times": {"relaxation_and_ground_state": ["The learned potential PET-MAD, first guess at the structure, which DFT may not use (6 atoms): 14 s on 4 vCPUs (AMD EPYC).", "Our DFT code, r²SCAN+rVV10 single point, 16 runs: from 8 s (6 atoms, 200 k-points, light settings) to 36 s (12 atoms, 100 k-points, spin-polarised, light settings) on 4 vCPUs (AMD EPYC), summing to 4.5 min.", "Our DFT code, r²SCAN+rVV10 single point, 5 runs (12 atoms, 100 k-points, spin-polarised, light settings): 10 to 20 s each on 16 vCPUs (AMD EPYC), summing to 73 s.", "Our DFT code, r²SCAN+rVV10 relaxation (6 atoms, 243 k-points, 5 steps): 16 s on 4 vCPUs (AMD EPYC).", "Our DFT code, r²SCAN+rVV10 single point with band energies (6 atoms, 400 k-points, bands at 157 k-points): 9 s on 16 vCPUs (AMD EPYC).", "Our DFT code, r²SCAN+rVV10 single point with density of states (6 atoms, 147 k-points, 1,176-point k-mesh for the density of states): 17 s on 4 vCPUs (AMD EPYC).", "Our DFT code, r²SCAN+rVV10+SOC single point with density of states (6 atoms, 147 k-points, 1,176-point k-mesh for the density of states): 16 s on 16 vCPUs (AMD EPYC).", "Together these used 47 vCPU-minutes."]}}